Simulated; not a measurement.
{"formula": "CsNaTiO3", "space_group": "Cmcm", "property": "point defect", "of": {"defect": "Ni on Ti's site"}, "method": {"name": "r²SCAN supercell at one k-point, searched from several starting structures in PBEsol, corrected for its size, and set against HSE06's band edges", "program": "VASP 6.6.1, with our DFT code for the band edges and the permittivity, and pydefect 0.10.1 for the correction", "known_error": "Twenty-nine levels of Ti to Cu, nearly all in tetrahedral semiconductors, were 0.2 eV from measured ones on average, but both in gaps of over 3.5 eV were 0.8 too high; formation energies were 0.5 eV off for Schottky and Frenkel pairs, nearly all in halides, and a like calculation of neutral oxygen vacancies was 0.8 eV off."}, "notes": ["Charges from +2 to −4 were calculated, in a supercell of 72 atoms whose images lie 11.2 Å apart. There, at one mean-value k-point, away from Γ, VASP relaxed 38 defect structures with PBEsol, and then, with r²SCAN, the best at each charge that the defect held. A relaxation stops, often at its first step in the second functional, once it is predicted to gain under 4 meV more in the first or 8 meV in the second, and that gain is counted. One that runs out of steps may have up to 50 meV left. The size correction (after Kumagai and Oba) uses a static permittivity of 7.4 to 16.1 by axis.", "Only the nearest neighbours are listed, so longer bonds may be left out.", "The remaining notes are on the crystal's structure and ground state.", "In a wide-gap oxide of Ti, V, Nb, Ta, Mo or W, the gap in r²SCAN is typically 0 to 15% below the measured edge of absorption, by our tests."], "caution": "Some of these results are doubtful; see the notes after them.", "structure": {"cell": {"a": 6.007, "b": 11.207, "c": 5.627}, "sites": [["Cs", "4c", 0, 0.2317, 0.25], ["Na", "4c", 0, 0.9265, 0.25], ["Ti", "4c", 0, 0.5484, 0.25], ["O", "4c", 0, 0.7045, 0.25], ["O", "8e", 0.2885, 0, 0]], "relaxed_in": "r²SCAN", "starting_structure": "a calculated one from the Materials Project"}, "values": {"stable_charges": null, "transition_levels": null, "formation_energy_with_fermi_level_at_valence_band_top_eV": null, "formation_energy_with_fermi_level_in_mid_gap_eV": null}, "ground_state": {"method": "r²SCAN", "program": "our DFT code", "energy_above_hull_meV_per_atom": 0, "magnetic_order": "none"}, "notes_on_the_results": {"notes": ["The band edges are HSE06's, by our DFT code, 5.2 eV apart. Aligned by the mean electrostatic potential, HSE06's valence-band top lies 0.71 eV below r²SCAN's, and its conduction-band bottom 0.53 eV above r²SCAN's, whose gap is 3.92 eV with the supercell's settings. Unless it is said below, a deep level stays put while those edges move, so its depth changes by that edge's shift.", "The defect's levels aren't settled, since at a charge of −4 a run didn't finish or didn't settle.", "The study goes on without counting those runs of the defect, so none of the numbers below is settled. That leaves no calculated state at a charge of −4, though one there may be stable. It may lie far lower, so any formation energy below may be far too high, and any charge beyond those that were calculated is a guess. As the Fermi level rises through the gap, the defect's charge goes from +2 to +1, then 0, then −1, then −2. (+2/+1) lies 0.12 eV above the valence-band top and 5.04 eV below the conduction-band bottom. (+1/0) lies 1.09 eV above the valence-band top and 4.07 eV below the conduction-band bottom. (0/−1) lies 2.33 eV above the valence-band top and 2.83 eV below the conduction-band bottom. (−1/−2) lies 3.50 eV above the valence-band top and 1.66 eV below the conduction-band bottom.", "At a charge of −2, with two unpaired electrons and 84% of the atoms' spin on one Ni, it has 5 O at 1.97 to 2.10 Å, where Ti had 5 O at 1.75 to 1.97 Å. At a charge of −1, with three unpaired electrons and 65% of the atoms' spin on one Ni, it has 5 O at 1.81 to 2.04 Å, where Ti had 5 O at 1.75 to 1.97 Å. At a charge of 0, with two unpaired electrons and 88% of the atoms' spin on one Ni and one O, it has 5 O at 1.84 to 1.92 Å, where Ti had 5 O at 1.75 to 1.97 Å. At a charge of +1, with three unpaired electrons and 78% of the atoms' spin on one Ni and one O, it has 5 O at 1.77 to 1.88 Å, where Ti had 5 O at 1.75 to 1.97 Å. At a charge of +2, it has 5 O at 1.75 to 1.92 Å, where Ti had 5 O at 1.75 to 1.97 Å, and lies 0.4 Å off the site, and one O atom has moved 2.0 Å off its site, and two O have formed a bond of 1.41 Å.", "Formation energy, not settled: 0.99 eV with the Fermi level in mid-gap (0.03 eV at the valence-band top and −3.25 eV at the conduction-band bottom), under the conditions of growth that favour the defect most, with chemical potentials, counted from the elements at 0 K, of −1.56 eV for Ni and −9.01 eV for Ti, in equilibrium with O₂ gas at 1000 K and 1 bar, solid Cs₆Ti₂O₇ from the Materials Project, solid NaNiO₂ from the Materials Project and solid Na₄TiO₄ from the Materials Project. Where the energy is below zero, the defect would form until it had moved the Fermi level.", "At a charge of 0 the defect can capture an electron from the conduction-band bottom, which frees 2.83 eV. Its luminescence isn't settled, since its levels aren't, so these numbers are only for information. The atoms then move, by 2.3 amu^½ Å in mass-weighted distance, and give 1.06 eV to phonons, so the emission peaks at 1.77 eV. Of that relaxation, 0.37 eV is the correction for the cell's size, mostly for the ions' polarisation beyond it. The motion and its forces are only those within the cell. By the forces that set off that motion, the phonons' mean energy is 66 meV, and so the Huang–Rhys factor is 16. That makes the band 0.62 eV wide at half its height in the cold, and 0.67 eV at 300 K. The two states' parabolas cross 0.73 eV up, which is the classical barrier to capture without light. Any error in HSE06's gap passes into these energies.", "At a charge of −4 at least one starting structure didn't settle, or rearranged the whole cell, and is left out. Where Ni has a partly filled d or f shell, its levels are less sure, since r²SCAN misplaces such a shell. At a charge of +2 a state with four unpaired electrons lay lowest in PBEsol, but had some of its charge in a band. So the one that was kept, with no unpaired electrons, may be an excited state, and that charge more stable than it seems. At a charge of −3 a state with three unpaired electrons lay lowest in PBEsol, but had some of its charge in a band. So the one that was kept, with one unpaired electron, may be an excited state, and that charge more stable than it seems. That near the valence-band top, and at so high a charge, (+2/+1) may not lie in the gap at all, given the error of the correction for the cell's size."]}, "run_times": {"this_property": ["Our DFT code, r²SCAN single point (12 atoms, 48 k-points): 11 s on 4 vCPUs (Intel Xeon).", "Our DFT code, HSE06 single point with band energies, 2 runs (12 atoms, 36 k-points, bands at 1 k-point): 20 s each on 16 vCPUs (AMD EPYC).", "Our DFT code, r²SCAN single point with band energies (12 atoms, 90 k-points, bands at 4 k-points): 15 s on 4 vCPUs (Intel Xeon).", "Our DFT code, r²SCAN DFPT Γ-point phonons, permittivity and Born charges with their ground state (12 atoms, 48 k-points, further k-points of its own for the field's response): 19 s on 16 vCPUs (AMD EPYC).", "pydefect, finite-size charge corrections, 42 runs: 2 to 5 s each on 4 vCPUs, summing to 1.9 min.", "Its runs, timed or not, include those on the perfect crystal, and any on an element, but not those behind its hull of competing phases."]}}